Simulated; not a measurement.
{"material": "monolayer GeS on NiSi₂(111)", "family": "contacts to monolayer semiconductors", "design": {"channel": "GeS", "contact": "NiSi2", "face": null}, "system": "monolayer GeS on NiSi₂(111)", "channel": "GeS", "contact": "NiSi₂", "contact_structure": "fluorite", "contact_face": "(111)", "method": "One unstrained sheet on a slab of the contact, relaxed in r²SCAN+rVV10 by our DFT code, with 0.1 eV of Gaussian smearing, from a structure that the learned potential PET-MAD had chosen and relaxed. The free sheet's HSE06 band edges, with spin–orbit shifts from r²SCAN in VASP, are placed by the electrostatic potential at the sheet's innermost atoms. The values are the cells' weighted mean.", "check_against_measurements": {"summary": "Against published spectra of 18 monolayers on clean conductors (such as those of Bruix et al.), hole barriers were 0.20 eV off (root mean square, and 0.64 at worst), and the change from one channel to another 0.13 eV off, while three monolayer transistors' electron barriers (Xing et al. and Liu et al.) were 0.16 to 0.63 eV under the calculated ones. The change from one contact to another is much less sure: in those spectra it was 0.23 eV off, no better than predicting no change (0.20), and in devices, mostly of thicker flakes that were calculated as one sheet, it was 0.34 eV off against 0.42, a gain that rests on one laboratory's series, with only 5 of 14 large calculated changes measured at half their size or more. One more measured contact gave no result, as its relaxation didn't settle. A later comparison, with one spectrum each of MoSSe, WSSe, PtTe₂, phosphorene, arsenene and PbI₂ (such as that of Sakano et al.), was worse: their hole barriers were 0.38 eV off (0.73 for phosphorene), and a change of channel 0.41 eV, against 0.73 for predicting none. Beyond those, only the dichalcogenides of Mo and W, PtSe₂, InSe and GaSe were compared. The other properties, the metallic compounds and most of the other contacts weren't.", "properties": {"electron barrier": {"bar": "missed, with an error of 0.23 eV in a change of contact in spectra, against 0.20 for predicting no change, though it met the bar in devices and, over all the spectra, for a change of channel", "least_change_taken_as_resolved": "0.45 eV"}, "hole barrier": {"bar": "missed, with an error of 0.23 eV in a change of contact in spectra, against 0.20 for predicting no change, though it met the bar in devices and, over all the spectra, for a change of channel", "least_change_taken_as_resolved": "0.45 eV"}}, "failed": {"a barrier's change between two contacts, against spectra": "an error in a change of 0.23 eV, against a bar of 0.40 and 0.20 for predicting no change, though it beat that against devices"}}, "limits": "This is an ideal, clean and static contact to an undoped sheet, unlike a metal that is evaporated straight onto one. The free sheet's edges are moved rigidly, which leaves out the contact's screening of the gap and the mixing of their states. Barriers read from transistors can be far lower. Only pure Fe, Co and Ni have spin, and no charge density wave is looked for, though a contact's free top layer can relax into one. The sheet can shift one thin slab's work function by up to about 0.3 eV.", "caution": "Some of these results are doubtful; see the notes after them.", "definitions": "The electron barrier is the sheet's conduction edge less the Fermi level, and the hole barrier the Fermi level less its valence edge. The spacing is between the two facing planes of atoms. The work of separation parts the two without letting either relax.", "free_sheet": {"structure": "puckered", "lattice_A": [3.532, 4.607], "ionisation_energy_eV": 5.555, "electron_affinity_eV": 3.155}, "values": {"electron_barrier_eV": 1.281, "hole_barrier_eV": 1.118, "work_function_of_slab_underside_eV": 4.702, "vacuum_level_change_on_adding_sheet_eV": -0.21, "rigid_work_of_separation_J_per_m2": 1.294, "spacing_between_outer_planes_A": 2.263}, "cells": [{"contact_thickness": "9 planes", "contact_strains": [0.0196, -0.0188], "area_A2": 162.73, "weight": 0.5, "values": {"electron_barrier_eV": 1.29, "hole_barrier_eV": 1.109, "work_function_of_slab_underside_eV": 4.72, "vacuum_level_change_on_adding_sheet_eV": -0.224, "rigid_work_of_separation_J_per_m2": 1.31, "spacing_between_outer_planes_A": 2.258}, "largest_force_eV_per_A": 0.026, "structure_from_learned_potential": {"cell_A": [[3.532, 9.213, 0.0], [-14.13, 9.213, 0.0], [0.0, 0.0, 27.203]], "symbols": ["Ge", "Ge", "S", "S", "Ge", "Ge", "S", "S", "Ge", "Ge", "S", "S", "Ge", "Ge", "S", "S", "Ge", "Ge", "S", "S", "Ge", "Ge", "S", "S", "Ge", "Ge", "S", "S", "Ge", "Ge", "S", "S", "Ge", "Ge", "S", "S", "Ge", "Ge", "S", "S", "Si", "Si", "Si", "Si", "Si", "Si", "Si", "Si", "Si", "Si", "Si", "Si", "Si", "Ni", "Ni", "Ni", "Ni", "Ni", "Ni", "Ni", "Ni", "Ni", "Ni", "Ni", "Ni", "Ni", "Si", "Si", "Si", "Si", "Si", "Si", "Si", "Si", "Si", "Si", "Si", "Si", "Si", "Si", "Si", "Si", "Si", "Si", "Si", "Si", "Si", "Si", "Si", "Si", "Si", "Si", "Ni", "Ni", "Ni", "Ni", "Ni", "Ni", "Ni", "Ni", "Ni", "Ni", "Ni", "Ni", "Ni", "Si", "Si", "Si", "Si", "Si", "Si", "Si", "Si", "Si", "Si", "Si", "Si", "Si", "Si", "Si", "Si", "Si", "Si", "Si", "Si", "Si", "Si", "Si", "Si", "Si", "Si", "Ni", "Ni", "Ni", "Ni", "Ni", "Ni", "Ni", "Ni", "Ni", "Ni", "Ni", "Ni", "Ni", "Si", "Si", "Si", "Si", "Si", "Si", "Si", "Si", "Si", "Si", "Si", "Si", "Si"], "positions_A": [[-6.952, 16.984, 17.067], [-5.049, 18.356, 20.023], [-6.933, 16.946, 19.723], [-4.981, 18.542, 17.586], [-6.738, 20.572, 16.532], [-5.252, 23.228, 19.281], [-7.049, 21.823, 19.159], [-5.434, 24.5, 16.905], [-3.223, 12.295, 16.439], [-1.63, 14.176, 19.996], [-3.403, 12.684, 19.565], [-1.456, 14.834, 17.613], [-3.24, 16.634, 17.233], [-1.641, 18.546, 19.806], [-3.309, 16.71, 19.744], [-1.647, 18.869, 17.459], [-3.461, 20.18, 17.023], [-1.704, 23.26, 19.335], [-3.52, 21.604, 18.882], [-1.559, 24.025, 16.953], [0.405, 12.269, 17.27], [1.993, 14.146, 20.203], [0.248, 12.507, 19.697], [2.15, 14.816, 17.842], [0.369, 16.14, 17.3], [1.918, 19.213, 19.464], [0.356, 17.307, 19.373], [2.165, 19.843, 17.041], [3.61, 7.937, 16.997], [5.633, 9.55, 19.744], [3.694, 8.096, 19.346], [5.742, 9.764, 17.332], [3.718, 11.961, 16.488], [5.473, 14.137, 19.805], [3.791, 12.65, 19.857], [5.268, 15.544, 16.924], [3.363, 16.896, 17.274], [5.622, 19.16, 19.712], [3.738, 17.624, 19.516], [5.545, 19.642, 17.362], [-10.321, 8.447, 14.644], [-11.705, 12.098, 14.709], [-5.186, 4.194, 14.745], [-6.518, 7.745, 14.692], [-7.798, 11.363, 14.746], [-9.196, 14.866, 14.708], [-0.025, -0.085, 14.72], [-1.39, 3.557, 14.748], [-2.758, 7.11, 14.793], [-4.067, 10.602, 14.721], [-5.416, 14.196, 14.778], [1.16, 6.37, 14.729], [-0.375, 9.92, 14.8], [-6.142, 9.887, 13.895], [-7.498, 13.472, 13.921], [-0.976, 5.702, 13.95], [-2.396, 9.198, 13.883], [-3.764, 12.774, 13.858], [-8.602, 7.088, 13.847], [-9.91, 10.618, 13.96], [-11.29, 14.184, 13.865], [1.394, 8.533, 13.922], [-3.451, 2.825, 13.908], [-4.806, 6.334, 13.909], [-8.891, 17.005, 13.844], [0.374, 2.07, 13.953], [-8.226, 9.232, 13.218], [-9.599, 12.771, 13.199], [-3.068, 4.99, 13.236], [-4.456, 8.486, 13.217], [-5.808, 12.043, 13.214], [-7.16, 15.611, 13.208], [-12.021, 9.948, 13.223], [0.701, 4.27, 13.232], [-0.673, 7.838, 13.216], [-2.019, 11.359, 13.21], [-6.886, 5.689, 13.218], [-10.996, 16.345, 13.211], [-1.742, 1.457, 13.212], [-8.876, 17.009, 11.618], [0.362, 2.126, 11.618], [-3.714, 12.757, 11.618], [-8.605, 7.087, 11.618], [-9.963, 10.631, 11.618], [-11.322, 14.174, 11.618], [1.449, 8.505, 11.618], [-3.442, 2.835, 11.618], [-4.801, 6.378, 11.618], [-6.159, 9.922, 11.618], [-7.518, 13.466, 11.618], [-0.996, 5.67, 11.618], [-2.355, 9.213, 11.618], [-8.242, 9.213, 10.849], [-9.601, 12.757, 10.849], [-3.08, 4.961, 10.849], [-4.438, 8.505, 10.849], [-5.797, 12.048, 10.849], [-7.156, 15.592, 10.849], [-12.047, 9.922, 10.849], [0.725, 4.252, 10.849], [-0.634, 7.796, 10.849], [-1.993, 11.34, 10.849], [-6.884, 5.67, 10.849], [-10.96, 16.301, 10.849], [-1.721, 1.417, 10.849], [-10.326, 8.505, 10.066], [-11.684, 12.048, 10.066], [-5.163, 4.252, 10.066], [-6.522, 7.796, 10.066], [-7.88, 11.34, 10.066], [-9.239, 14.883, 10.066], [0.0, 0.0, 10.066], [-1.359, 3.544, 10.066], [-2.717, 7.087, 10.066], [-4.076, 10.631, 10.066], [-5.435, 14.174, 10.066], [1.087, 6.378, 10.066], [-0.272, 9.922, 10.066], [-10.96, 16.301, 8.483], [-1.721, 1.417, 8.483], [-5.797, 12.048, 8.483], [-7.156, 15.592, 8.483], [-12.047, 9.922, 8.483], [0.725, 4.252, 8.483], [-0.634, 7.796, 8.483], [-1.993, 11.34, 8.483], [-6.884, 5.67, 8.483], [-8.242, 9.213, 8.483], [-9.601, 12.757, 8.483], [-3.08, 4.961, 8.483], [-4.438, 8.505, 8.483], [-10.326, 8.505, 7.76], [-11.684, 12.048, 7.76], [-5.163, 4.252, 7.76], [-6.522, 7.796, 7.76], [-7.88, 11.34, 7.76], [-9.239, 14.883, 7.76], [0.0, 0.0, 7.76], [-1.359, 3.544, 7.76], [-2.717, 7.087, 7.76], [-4.076, 10.631, 7.76], [-5.435, 14.174, 7.76], [1.087, 6.378, 7.76], [-0.272, 9.922, 7.76], [-8.876, 17.009, 7.0], [0.362, 2.126, 7.0], [-3.714, 12.757, 7.0], [-8.605, 7.087, 7.0], [-9.963, 10.631, 7.0], [-11.322, 14.174, 7.0], [1.449, 8.505, 7.0], [-3.442, 2.835, 7.0], [-4.801, 6.378, 7.0], [-6.159, 9.922, 7.0], [-7.518, 13.466, 7.0], [-0.996, 5.67, 7.0], [-2.355, 9.213, 7.0]]}, "structure_after_dft": {"cell_A": [[3.532, 9.213, 0.0], [-14.13, 9.213, 0.0], [0.0, 0.0, 27.203]], "symbols": ["Ge", "Ge", "S", "S", "Ge", "Ge", "S", "S", "Ge", "Ge", "S", "S", "Ge", "Ge", "S", "S", "Ge", "Ge", "S", "S", "Ge", "Ge", "S", "S", "Ge", "Ge", "S", "S", "Ge", "Ge", "S", "S", "Ge", "Ge", "S", "S", "Ge", "Ge", "S", "S", "Si", "Si", "Si", "Si", "Si", "Si", "Si", "Si", "Si", "Si", "Si", "Si", "Si", "Ni", "Ni", "Ni", "Ni", "Ni", "Ni", "Ni", "Ni", "Ni", "Ni", "Ni", "Ni", "Ni", "Si", "Si", "Si", "Si", "Si", "Si", "Si", "Si", "Si", "Si", "Si", "Si", "Si", "Si", "Si", "Si", "Si", "Si", "Si", "Si", "Si", "Si", "Si", "Si", "Si", "Si", "Ni", "Ni", "Ni", "Ni", "Ni", "Ni", "Ni", "Ni", "Ni", "Ni", "Ni", "Ni", "Ni", "Si", "Si", "Si", "Si", "Si", "Si", "Si", "Si", "Si", "Si", "Si", "Si", "Si", "Si", "Si", "Si", "Si", "Si", "Si", "Si", "Si", "Si", "Si", "Si", "Si", "Si", "Ni", "Ni", "Ni", "Ni", "Ni", "Ni", "Ni", "Ni", "Ni", "Ni", "Ni", "Ni", "Ni", "Si", "Si", "Si", "Si", "Si", "Si", "Si", "Si", "Si", "Si", "Si", "Si", "Si"], "positions_A": [[-7.157, 16.905, 17.027], [-5.141, 18.295, 19.783], [-7.003, 16.816, 19.455], [-5.014, 18.546, 17.425], [-6.77, 20.595, 16.576], [-5.325, 23.237, 19.359], [-7.11, 21.809, 19.137], [-5.488, 24.457, 16.974], [-3.176, 12.311, 16.52], [-1.659, 14.063, 20.022], [-3.458, 12.58, 19.543], [-1.509, 14.772, 17.669], [-3.317, 16.358, 17.184], [-1.743, 18.608, 19.751], [-3.377, 16.67, 19.57], [-1.617, 19.048, 17.452], [-3.508, 20.242, 17.05], [-1.712, 23.216, 19.427], [-3.592, 21.644, 18.941], [-1.575, 23.919, 16.991], [0.322, 12.191, 17.162], [1.932, 14.074, 20.155], [0.188, 12.45, 19.662], [1.993, 14.852, 17.848], [0.227, 16.267, 17.345], [1.88, 19.214, 19.491], [0.259, 17.359, 19.492], [2.05, 19.757, 17.038], [3.424, 7.841, 16.985], [5.578, 9.481, 19.641], [3.628, 8.079, 19.319], [5.685, 9.772, 17.254], [3.68, 11.959, 16.497], [5.388, 14.109, 19.733], [3.73, 12.588, 19.697], [5.188, 15.412, 16.962], [3.274, 16.816, 17.233], [5.554, 19.145, 19.651], [3.675, 17.607, 19.453], [5.515, 19.6, 17.285], [-10.29, 8.426, 14.612], [-11.714, 12.072, 14.692], [-5.166, 4.2, 14.734], [-6.512, 7.745, 14.688], [-7.808, 11.357, 14.715], [-9.196, 14.835, 14.708], [0.005, -0.103, 14.666], [-1.377, 3.548, 14.714], [-2.73, 7.09, 14.734], [-4.087, 10.584, 14.671], [-5.434, 14.195, 14.719], [1.154, 6.323, 14.714], [-0.332, 9.888, 14.734], [-6.149, 9.875, 13.906], [-7.491, 13.465, 13.908], [-0.973, 5.683, 13.934], [-2.38, 9.194, 13.885], [-3.742, 12.737, 13.893], [-8.583, 7.074, 13.861], [-9.911, 10.599, 13.972], [-11.286, 14.158, 13.871], [1.425, 8.489, 13.923], [-3.436, 2.808, 13.914], [-4.798, 6.337, 13.91], [-8.859, 16.987, 13.872], [0.373, 2.06, 13.935], [-8.22, 9.22, 13.208], [-9.591, 12.76, 13.209], [-3.071, 4.977, 13.235], [-4.442, 8.479, 13.214], [-5.808, 12.038, 13.216], [-7.147, 15.593, 13.197], [-12.021, 9.936, 13.212], [0.712, 4.26, 13.234], [-0.656, 7.818, 13.208], [-1.996, 11.355, 13.208], [-6.874, 5.67, 13.228], [-10.969, 16.306, 13.211], [-1.734, 1.431, 13.209], [-8.876, 17.009, 11.637], [0.362, 2.126, 11.637], [-3.714, 12.757, 11.637], [-8.605, 7.087, 11.637], [-9.963, 10.631, 11.637], [-11.322, 14.174, 11.637], [1.449, 8.505, 11.637], [-3.442, 2.835, 11.637], [-4.801, 6.378, 11.637], [-6.159, 9.922, 11.637], [-7.518, 13.466, 11.637], [-0.996, 5.67, 11.637], [-2.355, 9.213, 11.637], [-8.242, 9.213, 10.835], [-9.601, 12.757, 10.835], [-3.08, 4.961, 10.835], [-4.438, 8.505, 10.835], [-5.797, 12.048, 10.835], [-7.156, 15.592, 10.835], [-12.047, 9.922, 10.835], [0.725, 4.252, 10.835], [-0.634, 7.796, 10.835], [-1.993, 11.34, 10.835], [-6.884, 5.67, 10.835], [-10.96, 16.301, 10.835], [-1.721, 1.417, 10.835], [-10.326, 8.505, 10.076], [-11.684, 12.048, 10.076], [-5.163, 4.252, 10.076], [-6.522, 7.796, 10.076], [-7.88, 11.34, 10.076], [-9.239, 14.883, 10.076], [0.0, 0.0, 10.076], [-1.359, 3.544, 10.076], [-2.717, 7.087, 10.076], [-4.076, 10.631, 10.076], [-5.435, 14.174, 10.076], [1.087, 6.378, 10.076], [-0.272, 9.922, 10.076], [-10.96, 16.301, 8.49], [-1.721, 1.417, 8.49], [-5.797, 12.048, 8.49], [-7.156, 15.592, 8.49], [-12.047, 9.922, 8.49], [0.725, 4.252, 8.49], [-0.634, 7.796, 8.49], [-1.993, 11.34, 8.49], [-6.884, 5.67, 8.49], [-8.242, 9.213, 8.49], [-9.601, 12.757, 8.49], [-3.08, 4.961, 8.49], [-4.438, 8.505, 8.49], [-10.326, 8.505, 7.781], [-11.684, 12.048, 7.781], [-5.163, 4.252, 7.781], [-6.522, 7.796, 7.781], [-7.88, 11.34, 7.781], [-9.239, 14.883, 7.781], [0.0, 0.0, 7.781], [-1.359, 3.544, 7.781], [-2.717, 7.087, 7.781], [-4.076, 10.631, 7.781], [-5.435, 14.174, 7.781], [1.087, 6.378, 7.781], [-0.272, 9.922, 7.781], [-8.876, 17.009, 7.084], [0.362, 2.126, 7.084], [-3.714, 12.757, 7.084], [-8.605, 7.087, 7.084], [-9.963, 10.631, 7.084], [-11.322, 14.174, 7.084], [1.449, 8.505, 7.084], [-3.442, 2.835, 7.084], [-4.801, 6.378, 7.084], [-6.159, 9.922, 7.084], [-7.518, 13.466, 7.084], [-0.996, 5.67, 7.084], [-2.355, 9.213, 7.084]]}}, {"contact_thickness": "12 planes", "contact_strains": [0.0196, -0.0188], "area_A2": 162.73, "weight": 0.5, "values": {"electron_barrier_eV": 1.272, "hole_barrier_eV": 1.127, "work_function_of_slab_underside_eV": 4.684, "vacuum_level_change_on_adding_sheet_eV": -0.196, "rigid_work_of_separation_J_per_m2": 1.279, "spacing_between_outer_planes_A": 2.268}, "largest_force_eV_per_A": 0.033, "structure_from_learned_potential": {"cell_A": [[3.532, 9.213, 0.0], [-14.13, 9.213, 0.0], [0.0, 0.0, 30.301]], "symbols": ["Ge", "Ge", "S", "S", "Ge", "Ge", "S", "S", "Ge", "Ge", "S", "S", "Ge", "Ge", "S", "S", "Ge", "Ge", "S", "S", "Ge", "Ge", "S", "S", "Ge", "Ge", "S", "S", "Ge", "Ge", "S", "S", "Ge", "Ge", "S", "S", "Ge", "Ge", "S", "S", "Si", "Si", "Si", "Si", "Si", "Si", "Si", "Si", "Si", "Si", "Si", "Si", "Si", "Ni", "Ni", "Ni", "Ni", "Ni", "Ni", "Ni", "Ni", "Ni", "Ni", "Ni", "Ni", "Ni", "Si", "Si", "Si", "Si", "Si", "Si", "Si", "Si", "Si", "Si", "Si", "Si", "Si", "Si", "Si", "Si", "Si", "Si", "Si", "Si", "Si", "Si", "Si", "Si", "Si", "Si", "Ni", "Ni", "Ni", "Ni", "Ni", "Ni", "Ni", "Ni", "Ni", "Ni", "Ni", "Ni", "Ni", "Si", "Si", "Si", "Si", "Si", "Si", "Si", "Si", "Si", "Si", "Si", "Si", "Si", "Si", "Si", "Si", "Si", "Si", "Si", "Si", "Si", "Si", "Si", "Si", "Si", "Si", "Ni", "Ni", "Ni", "Ni", "Ni", "Ni", "Ni", "Ni", "Ni", "Ni", "Ni", "Ni", "Ni", "Si", "Si", "Si", "Si", "Si", "Si", "Si", "Si", "Si", "Si", "Si", "Si", "Si", "Si", "Si", "Si", "Si", "Si", "Si", "Si", "Si", "Si", "Si", "Si", "Si", "Si", "Ni", "Ni", "Ni", "Ni", "Ni", "Ni", "Ni", "Ni", "Ni", "Ni", "Ni", "Ni", "Ni", "Si", "Si", "Si", "Si", "Si", "Si", "Si", "Si", "Si", "Si", "Si", "Si", "Si"], "positions_A": [[-6.951, 16.982, 20.168], [-5.051, 18.356, 23.124], [-6.936, 16.946, 22.821], [-4.984, 18.542, 20.686], [-6.739, 20.569, 19.63], [-5.255, 23.226, 22.381], [-7.052, 21.82, 22.258], [-5.436, 24.498, 20.006], [-3.226, 12.295, 19.538], [-1.631, 14.178, 23.095], [-3.405, 12.687, 22.666], [-1.459, 14.836, 20.712], [-3.242, 16.636, 20.333], [-1.642, 18.547, 22.905], [-3.312, 16.711, 22.846], [-1.651, 18.868, 20.558], [-3.464, 20.18, 20.123], [-1.706, 23.262, 22.435], [-3.522, 21.603, 21.982], [-1.563, 24.026, 20.053], [0.398, 12.267, 20.372], [1.992, 14.147, 23.301], [0.247, 12.509, 22.798], [2.147, 14.817, 20.94], [0.368, 16.142, 20.397], [1.915, 19.216, 22.568], [0.355, 17.308, 22.472], [2.158, 19.843, 20.15], [3.609, 7.935, 20.096], [5.63, 9.55, 22.841], [3.692, 8.095, 22.445], [5.74, 9.763, 20.43], [3.715, 11.958, 19.585], [5.472, 14.135, 22.906], [3.789, 12.649, 22.954], [5.266, 15.544, 20.023], [3.361, 16.898, 20.373], [5.621, 19.16, 22.809], [3.737, 17.626, 22.614], [5.542, 19.641, 20.459], [-10.322, 8.446, 17.744], [-11.706, 12.096, 17.807], [-5.185, 4.193, 17.844], [-6.518, 7.745, 17.791], [-7.799, 11.362, 17.843], [-9.196, 14.864, 17.809], [-0.025, -0.086, 17.818], [-1.392, 3.557, 17.845], [-2.758, 7.11, 17.89], [-4.066, 10.602, 17.821], [-5.415, 14.196, 17.878], [1.161, 6.37, 17.827], [-0.373, 9.917, 17.898], [-6.142, 9.888, 16.99], [-7.498, 13.472, 17.017], [-0.977, 5.702, 17.044], [-2.396, 9.198, 16.978], [-3.763, 12.775, 16.954], [-8.602, 7.088, 16.944], [-9.912, 10.618, 17.053], [-11.29, 14.183, 16.962], [1.396, 8.532, 17.017], [-3.452, 2.824, 17.003], [-4.806, 6.334, 17.004], [-8.891, 17.002, 16.941], [0.374, 2.07, 17.046], [-8.226, 9.232, 16.317], [-9.599, 12.772, 16.299], [-3.069, 4.989, 16.334], [-4.456, 8.487, 16.316], [-5.807, 12.044, 16.313], [-7.16, 15.61, 16.307], [-12.022, 9.946, 16.322], [0.701, 4.27, 16.331], [-0.672, 7.839, 16.312], [-2.02, 11.36, 16.308], [-6.886, 5.689, 16.316], [-10.995, 16.344, 16.308], [-1.744, 1.456, 16.309], [-8.876, 17.009, 14.72], [0.362, 2.126, 14.72], [-3.714, 12.757, 14.72], [-8.605, 7.087, 14.72], [-9.963, 10.631, 14.72], [-11.322, 14.174, 14.72], [1.449, 8.505, 14.72], [-3.442, 2.835, 14.72], [-4.801, 6.378, 14.72], [-6.159, 9.922, 14.72], [-7.518, 13.466, 14.72], [-0.996, 5.67, 14.72], [-2.355, 9.213, 14.72], [-8.242, 9.213, 13.937], [-9.601, 12.757, 13.937], [-3.08, 4.961, 13.937], [-4.438, 8.505, 13.937], [-5.797, 12.048, 13.937], [-7.156, 15.592, 13.937], [-12.047, 9.922, 13.937], [0.725, 4.252, 13.937], [-0.634, 7.796, 13.937], [-1.993, 11.34, 13.937], [-6.884, 5.67, 13.937], [-10.96, 16.301, 13.937], [-1.721, 1.417, 13.937], [-10.326, 8.505, 13.181], [-11.684, 12.048, 13.181], [-5.163, 4.252, 13.181], [-6.522, 7.796, 13.181], [-7.88, 11.34, 13.181], [-9.239, 14.883, 13.181], [0.0, 0.0, 13.181], [-1.359, 3.544, 13.181], [-2.717, 7.087, 13.181], [-4.076, 10.631, 13.181], [-5.435, 14.174, 13.181], [1.087, 6.378, 13.181], [-0.272, 9.922, 13.181], [-10.96, 16.301, 11.614], [-1.721, 1.417, 11.614], [-5.797, 12.048, 11.614], [-7.156, 15.592, 11.614], [-12.047, 9.922, 11.614], [0.725, 4.252, 11.614], [-0.634, 7.796, 11.614], [-1.993, 11.34, 11.614], [-6.884, 5.67, 11.614], [-8.242, 9.213, 11.614], [-9.601, 12.757, 11.614], [-3.08, 4.961, 11.614], [-4.438, 8.505, 11.614], [-10.326, 8.505, 10.861], [-11.684, 12.048, 10.861], [-5.163, 4.252, 10.861], [-6.522, 7.796, 10.861], [-7.88, 11.34, 10.861], [-9.239, 14.883, 10.861], [0.0, 0.0, 10.861], [-1.359, 3.544, 10.861], [-2.717, 7.087, 10.861], [-4.076, 10.631, 10.861], [-5.435, 14.174, 10.861], [1.087, 6.378, 10.861], [-0.272, 9.922, 10.861], [-8.876, 17.009, 10.059], [0.362, 2.126, 10.059], [-3.714, 12.757, 10.059], [-8.605, 7.087, 10.059], [-9.963, 10.631, 10.059], [-11.322, 14.174, 10.059], [1.449, 8.505, 10.059], [-3.442, 2.835, 10.059], [-4.801, 6.378, 10.059], [-6.159, 9.922, 10.059], [-7.518, 13.466, 10.059], [-0.996, 5.67, 10.059], [-2.355, 9.213, 10.059], [1.087, 6.378, 8.487], [-0.272, 9.922, 8.487], [-7.88, 11.34, 8.487], [-9.239, 14.883, 8.487], [0.0, 0.0, 8.487], [-1.359, 3.544, 8.487], [-2.717, 7.087, 8.487], [-4.076, 10.631, 8.487], [-5.435, 14.174, 8.487], [-10.326, 8.505, 8.487], [-11.684, 12.048, 8.487], [-5.163, 4.252, 8.487], [-6.522, 7.796, 8.487], [-8.876, 17.009, 7.764], [0.362, 2.126, 7.764], [-3.714, 12.757, 7.764], [-8.605, 7.087, 7.764], [-9.963, 10.631, 7.764], [-11.322, 14.174, 7.764], [1.449, 8.505, 7.764], [-3.442, 2.835, 7.764], [-4.801, 6.378, 7.764], [-6.159, 9.922, 7.764], [-7.518, 13.466, 7.764], [-0.996, 5.67, 7.764], [-2.355, 9.213, 7.764], [-10.96, 16.301, 7.0], [-1.721, 1.417, 7.0], [-5.797, 12.048, 7.0], [-7.156, 15.592, 7.0], [-12.047, 9.922, 7.0], [0.725, 4.252, 7.0], [-0.634, 7.796, 7.0], [-1.993, 11.34, 7.0], [-6.884, 5.67, 7.0], [-8.242, 9.213, 7.0], [-9.601, 12.757, 7.0], [-3.08, 4.961, 7.0], [-4.438, 8.505, 7.0]]}, "structure_after_dft": {"cell_A": [[3.532, 9.213, 0.0], [-14.13, 9.213, 0.0], [0.0, 0.0, 30.301]], "symbols": ["Ge", "Ge", "S", "S", "Ge", "Ge", "S", "S", "Ge", "Ge", "S", "S", "Ge", "Ge", "S", "S", "Ge", "Ge", "S", "S", "Ge", "Ge", "S", "S", "Ge", "Ge", "S", "S", "Ge", "Ge", "S", "S", "Ge", "Ge", "S", "S", "Ge", "Ge", "S", "S", "Si", "Si", "Si", "Si", "Si", "Si", "Si", "Si", "Si", "Si", "Si", "Si", "Si", "Ni", "Ni", "Ni", "Ni", "Ni", "Ni", "Ni", "Ni", "Ni", "Ni", "Ni", "Ni", "Ni", "Si", "Si", "Si", "Si", "Si", "Si", "Si", "Si", "Si", "Si", "Si", "Si", "Si", "Si", "Si", "Si", "Si", "Si", "Si", "Si", "Si", "Si", "Si", "Si", "Si", "Si", "Ni", "Ni", "Ni", "Ni", "Ni", "Ni", "Ni", "Ni", "Ni", "Ni", "Ni", "Ni", "Ni", "Si", "Si", "Si", "Si", "Si", "Si", "Si", "Si", "Si", "Si", "Si", "Si", "Si", "Si", "Si", "Si", "Si", "Si", "Si", "Si", "Si", "Si", "Si", "Si", "Si", "Si", "Ni", "Ni", "Ni", "Ni", "Ni", "Ni", "Ni", "Ni", "Ni", "Ni", "Ni", "Ni", "Ni", "Si", "Si", "Si", "Si", "Si", "Si", "Si", "Si", "Si", "Si", "Si", "Si", "Si", "Si", "Si", "Si", "Si", "Si", "Si", "Si", "Si", "Si", "Si", "Si", "Si", "Si", "Ni", "Ni", "Ni", "Ni", "Ni", "Ni", "Ni", "Ni", "Ni", "Ni", "Ni", "Ni", "Ni", "Si", "Si", "Si", "Si", "Si", "Si", "Si", "Si", "Si", "Si", "Si", "Si", "Si"], "positions_A": [[-7.165, 16.899, 20.131], [-5.188, 18.305, 22.89], [-7.044, 16.823, 22.583], [-5.066, 18.561, 20.525], [-6.804, 20.584, 19.708], [-5.364, 23.245, 22.442], [-7.146, 21.806, 22.238], [-5.519, 24.448, 20.058], [-3.211, 12.295, 19.639], [-1.694, 14.075, 23.129], [-3.496, 12.589, 22.656], [-1.549, 14.777, 20.776], [-3.344, 16.349, 20.29], [-1.796, 18.615, 22.877], [-3.427, 16.679, 22.666], [-1.658, 19.064, 20.58], [-3.544, 20.245, 20.158], [-1.748, 23.225, 22.529], [-3.629, 21.653, 22.04], [-1.608, 23.925, 20.087], [0.252, 12.174, 20.269], [1.895, 14.106, 23.236], [0.155, 12.476, 22.762], [1.941, 14.878, 20.928], [0.172, 16.309, 20.448], [1.831, 19.209, 22.642], [0.209, 17.367, 22.629], [1.986, 19.753, 20.21], [3.402, 7.846, 20.075], [5.531, 9.475, 22.75], [3.586, 8.069, 22.415], [5.652, 9.763, 20.358], [3.657, 11.971, 19.618], [5.35, 14.112, 22.821], [3.684, 12.606, 22.776], [5.152, 15.419, 20.033], [3.233, 16.832, 20.308], [5.512, 19.133, 22.746], [3.635, 17.599, 22.536], [5.487, 19.608, 20.38], [-10.294, 8.424, 17.716], [-11.714, 12.061, 17.784], [-5.175, 4.186, 17.846], [-6.517, 7.74, 17.791], [-7.805, 11.352, 17.811], [-9.196, 14.832, 17.8], [0.002, -0.104, 17.762], [-1.376, 3.541, 17.807], [-2.729, 7.081, 17.823], [-4.087, 10.581, 17.781], [-5.438, 14.192, 17.819], [1.147, 6.32, 17.797], [-0.318, 9.874, 17.816], [-6.146, 9.866, 17.005], [-7.493, 13.461, 17.003], [-0.972, 5.674, 17.022], [-2.375, 9.189, 16.983], [-3.748, 12.738, 16.991], [-8.584, 7.071, 16.959], [-9.912, 10.596, 17.071], [-11.288, 14.15, 16.967], [1.429, 8.481, 17.011], [-3.438, 2.798, 17.015], [-4.798, 6.326, 17.011], [-8.862, 16.983, 16.968], [0.372, 2.057, 17.03], [-8.218, 9.216, 16.313], [-9.591, 12.752, 16.315], [-3.071, 4.966, 16.338], [-4.437, 8.471, 16.321], [-5.806, 12.03, 16.322], [-7.146, 15.592, 16.299], [-12.017, 9.931, 16.314], [0.712, 4.25, 16.337], [-0.655, 7.812, 16.308], [-2.002, 11.352, 16.315], [-6.874, 5.665, 16.336], [-10.967, 16.302, 16.318], [-1.732, 1.427, 16.311], [-8.876, 17.009, 14.736], [0.362, 2.126, 14.736], [-3.714, 12.757, 14.736], [-8.605, 7.087, 14.736], [-9.963, 10.631, 14.736], [-11.322, 14.174, 14.736], [1.449, 8.505, 14.736], [-3.442, 2.835, 14.736], [-4.801, 6.378, 14.736], [-6.159, 9.922, 14.736], [-7.518, 13.466, 14.736], [-0.996, 5.67, 14.736], [-2.355, 9.213, 14.736], [-8.242, 9.213, 13.937], [-9.601, 12.757, 13.937], [-3.08, 4.961, 13.937], [-4.438, 8.505, 13.937], [-5.797, 12.048, 13.937], [-7.156, 15.592, 13.937], [-12.047, 9.922, 13.937], [0.725, 4.252, 13.937], [-0.634, 7.796, 13.937], [-1.993, 11.34, 13.937], [-6.884, 5.67, 13.937], [-10.96, 16.301, 13.937], [-1.721, 1.417, 13.937], [-10.326, 8.505, 13.174], [-11.684, 12.048, 13.174], [-5.163, 4.252, 13.174], [-6.522, 7.796, 13.174], [-7.88, 11.34, 13.174], [-9.239, 14.883, 13.174], [0.0, 0.0, 13.174], [-1.359, 3.544, 13.174], [-2.717, 7.087, 13.174], [-4.076, 10.631, 13.174], [-5.435, 14.174, 13.174], [1.087, 6.378, 13.174], [-0.272, 9.922, 13.174], [-10.96, 16.301, 11.626], [-1.721, 1.417, 11.626], [-5.797, 12.048, 11.626], [-7.156, 15.592, 11.626], [-12.047, 9.922, 11.626], [0.725, 4.252, 11.626], [-0.634, 7.796, 11.626], [-1.993, 11.34, 11.626], [-6.884, 5.67, 11.626], [-8.242, 9.213, 11.626], [-9.601, 12.757, 11.626], [-3.08, 4.961, 11.626], [-4.438, 8.505, 11.626], [-10.326, 8.505, 10.843], [-11.684, 12.048, 10.843], [-5.163, 4.252, 10.843], [-6.522, 7.796, 10.843], [-7.88, 11.34, 10.843], [-9.239, 14.883, 10.843], [0.0, 0.0, 10.843], [-1.359, 3.544, 10.843], [-2.717, 7.087, 10.843], [-4.076, 10.631, 10.843], [-5.435, 14.174, 10.843], [1.087, 6.378, 10.843], [-0.272, 9.922, 10.843], [-8.876, 17.009, 10.067], [0.362, 2.126, 10.067], [-3.714, 12.757, 10.067], [-8.605, 7.087, 10.067], [-9.963, 10.631, 10.067], [-11.322, 14.174, 10.067], [1.449, 8.505, 10.067], [-3.442, 2.835, 10.067], [-4.801, 6.378, 10.067], [-6.159, 9.922, 10.067], [-7.518, 13.466, 10.067], [-0.996, 5.67, 10.067], [-2.355, 9.213, 10.067], [1.087, 6.378, 8.484], [-0.272, 9.922, 8.484], [-7.88, 11.34, 8.484], [-9.239, 14.883, 8.484], [0.0, 0.0, 8.484], [-1.359, 3.544, 8.484], [-2.717, 7.087, 8.484], [-4.076, 10.631, 8.484], [-5.435, 14.174, 8.484], [-10.326, 8.505, 8.484], [-11.684, 12.048, 8.484], [-5.163, 4.252, 8.484], [-6.522, 7.796, 8.484], [-8.876, 17.009, 7.785], [0.362, 2.126, 7.785], [-3.714, 12.757, 7.785], [-8.605, 7.087, 7.785], [-9.963, 10.631, 7.785], [-11.322, 14.174, 7.785], [1.449, 8.505, 7.785], [-3.442, 2.835, 7.785], [-4.801, 6.378, 7.785], [-6.159, 9.922, 7.785], [-7.518, 13.466, 7.785], [-0.996, 5.67, 7.785], [-2.355, 9.213, 7.785], [-10.96, 16.301, 7.074], [-1.721, 1.417, 7.074], [-5.797, 12.048, 7.074], [-7.156, 15.592, 7.074], [-12.047, 9.922, 7.074], [0.725, 4.252, 7.074], [-0.634, 7.796, 7.074], [-1.993, 11.34, 7.074], [-6.884, 5.67, 7.074], [-8.242, 9.213, 7.074], [-9.601, 12.757, 7.074], [-3.08, 4.961, 7.074], [-4.438, 8.505, 7.074]]}}], "notes_on_the_results": {"notes": ["in the first cell, the atoms of the sheet's lowest plane lie from 1.80 to 2.65 Å over the contact's top plane, and the barriers are means over places that differ by up to 0.48 eV", "in the second cell, the atoms of the sheet's lowest plane lie from 1.82 to 2.65 Å over the contact's top plane, and the barriers are means over places that differ by up to 0.50 eV", "a bond in the sheet has changed by over 10%, so the barriers only say where the free sheet's edges would lie"]}, "run_times": ["starting structure from the learned potential PET-MAD, 2 runs (157 to 196 atoms): 191 to 228 s each on 16 vCPUs (AMD EPYC).", "r²SCAN+rVV10 relaxation in our DFT code, 2 runs (157 to 196 atoms): 1,279 to 3,578 s each on 60 vCPUs (AMD EPYC).", "r²SCAN+rVV10 single point in our DFT code, 2 runs (157 to 196 atoms): 168 to 504 s each on 60 vCPUs (AMD EPYC).", "r²SCAN+rVV10 single points on the whole and its two parts in our DFT code, 2 runs (157 to 196 atoms): 210 to 378 s each on 60 vCPUs (AMD EPYC)."]}